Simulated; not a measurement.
{"formula": "Hf5Rh2In4", "space_group": "Pbam", "property": "relaxed structure and formation energy", "method": {"name": "r²SCAN", "program": "dft", "known_error": "On alloys and other crystals with few anions or none in our tests, it missed measured formation enthalpies by 0.05 eV per atom and volumes by 1.5% on average. Its competing phases and elements may have used one too. Put on one zero, their energies agreed within 0.13 meV per atom in nine of ten, but about one magnetic run in fifty ended in another state."}, "notes": ["A learned potential took the relaxation's first steps, and DFT finished it. No distortion of lower symmetry was looked for, except any that an order of spins or orbitals brings, so the crystal may be unstable against one.", "The values with spin–orbit coupling rest on a further run, with no atom moved. All the others leave it out.", "The hull is built from a list of measured and predicted phases of these elements, in the same method. Most of those were relaxed by a learned potential and then loosely by DFT, which in a few left the potential's cell as it was.", "In our tests the cohesive energies of 22 transition metals missed by 0.4 eV per atom on average, and a compound carries its elements' errors in proportion.", "The states at the Fermi level are averaged over about 0.1 eV.", "A label such as Hf1 counts that element's sites, in the structure's order.", "The formation energy is relative to hcp Hf, fcc Rh and tetragonal In.", "Our list of phases has no other structure of this formula, so none was compared."], "values": {"formation_energy_eV_per_atom": -0.555, "energy_above_hull_meV_per_atom": 0, "cohesive_energy_eV_per_atom": 5.31, "band_gap_eV": 0.0, "states_at_fermi_level_per_eV_per_atom": 0.24, "unenhanced_sommerfeld_coefficient_mJ_per_K2_per_mol_of_atoms": 0.56, "density_g_per_cm3": 11.72, "volume_Å3_per_atom": 20.06, "magnetic_order": "none", "formation_energy_with_spin_orbit_eV_per_atom": -0.558, "band_gap_with_spin_orbit_eV": 0.0, "states_at_fermi_level_with_spin_orbit_per_eV_per_atom": 0.24, "dimensions_of_bonding": 3, "is_polar": false, "nearest_neighbours_Å": {"Hf–Rh": 2.66, "Rh–In": 2.87, "Hf–Hf": 3.05}, "neighbours": {"Hf1": "4 Hf (2 at 3.05 and 2 at 3.35 Å) and 8 In (4 at 3.07 and 4 at 3.12 Å) [cuboctahedron]", "Hf2": "2 Rh at 2.66 Å (78° apart), 5 Hf at 3.05 to 3.55 Å and 6 In (2 at 3.07, 2 at 3.08 and 2 at 3.09 Å)", "Hf3": "4 Rh (2 at 2.74 and 2 at 2.81 Å), 6 In (2 at 3.10, 2 at 3.20 and 2 at 3.22 Å) and 3 Hf (2 at 3.35 and 1 at 3.55 Å)", "Rh": "6 Hf (2 at 2.66, 2 at 2.74 and 2 at 2.81 Å) and 3 In (1 at 2.87, 1 at 2.90 and 1 at 3.04 Å)", "In1": "2 Rh at 2.87 and 3.04 Å, 3 In (1 at 3.07 and 2 at 3.35 Å) and 8 Hf at 3.08 to 3.22 Å", "In2": "1 Rh at 2.90 Å, 8 Hf (4 at 3.07, 2 at 3.09 and 2 at 3.20 Å) and 3 In (1 at 3.07 and 2 at 3.35 Å)"}, "shortest_distances_of_other_pairs_Å": {"Rh–Rh": 3.35}, "lowest_mixture_of_other_formulas": [{"formula": "Hf3Rh2In3", "space_group": "P-62m", "share_of_atoms": 0.727, "formation_energy_eV_per_atom": -0.642, "structure_is_by_analogy": true}, {"formula": "Hf2In", "space_group": "I4/mmm", "share_of_atoms": 0.273, "formation_energy_eV_per_atom": -0.22, "structure_is_by_analogy": true}], "energy_above_that_mixture_meV_per_atom": -28}, "measured": ["Measured at an unlisted temperature: a = 7.575 Å, b = 17.321 Å and c = 3.334 Å (Zeitschrift für Naturforschung B 57, 1353, 2002; COD 7222509). The relaxed volume is 0.9% larger. In the measured cell, the relaxed fractional coordinates put every atom within 0.06 Å of its measured place.", "Measured: volume 19.88 Å³/atom (diffraction)."], "structure": {"cell": {"a": 7.563, "b": 17.4, "c": 3.354}, "sites": [["Hf", "2a", 0, 0, 0], ["Hf", "4g", 0.1414, 0.4196, 0], ["Hf", "4g", 0.2351, 0.7225, 0], ["Rh", "4h", 0.0549, 0.307, 0.5], ["In", "4h", 0.0561, 0.8509, 0.5], ["In", "4h", 0.1967, 0.5669, 0.5]], "relaxed_in": "r²SCAN", "before_relaxation": {"source": "a measured one from the Crystallography Open Database", "space_group": "Pbam", "cell": {"a": 7.575, "b": 17.321, "c": 3.334}, "sites": [["Hf", "2a", 0, 0, 0], ["Hf", "4g", 0.1359, 0.4202, 0], ["Hf", "4g", 0.2411, 0.7216, 0], ["Rh", "4h", 0.0481, 0.3066, 0.5], ["In", "4h", 0.0625, 0.8511, 0.5], ["In", "4h", 0.2009, 0.5673, 0.5]]}}, "notes_on_the_results": {"notes": ["The relaxed crystal is itself among the listed phases, one from the Materials Project, and the Materials Project or the COD lists a sample in its space group.", "No lower state came from starting with parallel spins."]}, "run_times": {"relaxation_and_ground_state": ["The learned potential PET-MAD, first guess at the structure, which DFT may not use (22 atoms): 11 s on 4 vCPUs (AMD EPYC).", "r²SCAN single point, 2 runs (22 atoms): 34 s (72 k-points, light settings) and 56 s (20 k-points, spin-polarised) on 4 vCPUs (AMD EPYC).", "r²SCAN single point, 3 runs (22 atoms): from 23 s (72 k-points, spin-polarised, light settings) to 32 s (200 k-points) on 16 vCPUs (AMD EPYC), summing to 82 s.", "r²SCAN relaxation (22 atoms, 96 k-points, 6 steps): 45 s on 16 vCPUs (AMD EPYC).", "r²SCAN single point with band energies (22 atoms, 112 k-points, bands at 132 k-points): 52 s on 16 vCPUs (AMD EPYC).", "r²SCAN single point with density of states (22 atoms, 42 k-points, 336-point k-mesh for the density of states): 35 s on 16 vCPUs (AMD EPYC).", "r²SCAN+SOC single point with density of states (22 atoms, 42 k-points, 336-point k-mesh for the density of states): 3.4 min on 16 vCPUs (Intel Xeon).", "Together these used 2.0 vCPU-hours."]}}